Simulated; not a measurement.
{"reaction": "[Nb(OH)5]2 → 2 Nb(OH)5", "what": "Splitting the dimer of pentahydroxoniobium, in the gas", "ligands": {"OH": "hydroxo"}, "about": "Each species is calculated as one uncharged molecule in vacuum, in its lowest form found, whatever its form in a real solid, liquid or vapour. Molecules are chosen to fill series, and some have never been made.", "series": ["Splitting the dimer of M(OH)5, in the gas", "Splitting the dimer of NbZ5, in the gas"], "method": {"program": "The DFT code, in Gaussian basis sets, with all electrons and scalar relativity (X2C).", "structures": "Shapes, conformers and spins were searched with the learned potential OrbMol-v2. The lowest few of each spin were then relaxed in PBE0-D3(BJ), which also gave the harmonic vibrations. That used x2c-TZVPPall on C and H, and the energies' basis on other atoms.", "energies": "Single points on those structures, each with a search for lower electronic states, in x2c-TZVPPall (quadruple zeta from K on) with added diffuse functions, and with no counterpoise correction. Open shells are unrestricted, and so is a singlet where that lowers it. Each species has the spin that is lowest in ωB97M-V, which is the main method. ωB97M(2) is a double hybrid.", "CCSD(T)": "On restricted Hartree–Fock orbitals, in x2c-TZVPPall, plus MP2's change on going to x2c-QZVPPall with added diffuse functions. Hf to Hg instead have cc-pwCVTZ-PP and cc-pwCVQZ-PP, with core potentials. The valence is correlated, with any shells just under it, and the rest is frozen. It isn't extrapolated to a complete basis.", "thermal_terms": "An ideal gas at 1 bar, of rigid rotors with PBE0-D3(BJ)'s unscaled harmonic vibrations. The entropy of modes under about 100 cm⁻¹ is damped by Grimme's formula. Only one conformer counts, so entropies and free energies of floppy molecules are rough. All the methods share these terms, and the spin–orbit shift.", "charges_and_bond_orders": "Intrinsic charges and spin populations come from the DFT code's own form of intrinsic atomic orbitals, and bond orders are Wiberg–Mayer indices in similar orbitals.", "spin_orbit_coupling": "Its shift is that of self-consistent two-component PBE0, in a triple-zeta basis with spin–orbit core potentials on heavy atoms. A light degenerate radical has its first-order lowering instead, and a free F, Cl or Br atom has its hydride's shift plus that lowering (an atom's from the DFT code's built-in PBE atom)."}, "check_against_measurements": "This reaction counts as unchecked, as the check had too few cases like it. On 20 measured enthalpies of splitting dimers (halides of Li, Na, K, Al, Ga, In, Sn and Fe, and Al2Me6), ωB97M-V is off by a mean of 5 kJ/mol (3.1%), and passes the marks that were set beforehand.", "check_of_the_search": "Of 139 random reactions that were searched again, with 2.5 times the effort and other random starts, 0 of 263 species and 2 of 32 saddles came out over 4 kJ/mol lower. The largest fall in a barrier was 41 kJ/mol (13%). The reaction enthalpies moved by a mean of 0.1 kJ/mol (0.04%). That leaves out 1 whose repeat hadn't ended.", "products_less_reactants": {"enthalpy_at_298_K_kJ_per_mol": {"ωB97M-V": 138.2, "PBE0-D3(BJ)": 127.5, "r²SCAN-D4": 136.0, "ωB97M(2)": 145.8, "CCSD(T)": 154.0}, "agreement": "The 5 values agree on its sign. They span 27 kJ/mol, or 19% of ωB97M-V's.", "its_parts_kJ_per_mol": {"ωB97M-V electronic energy": 147.9, "spin–orbit shift": -0.1, "PBE0-D3(BJ) zero-point energy": -15.4, "heating to 298 K": 5.8}, "PBE0-D3(BJ)_entropy_at_298_K_J_per_mol_K": 241, "ωB97M-V_Gibbs_energy_at_1_bar_kJ_per_mol": {"298 K": 66, "500 K": 18, "700 K": -30}, "D3(BJ)_dispersion's_part_of_PBE0's_value_kJ_per_mol": 26.3}, "ceilings_on_the_rate": {"method": "A rough ceiling, as no path was searched: the equilibrium constant, times the rate at which the two products would rejoin if every collision of hard spheres 5 Å across did so, and at most kT/h. A barrier to rejoining, a change of spin or the need to line up makes the real rate lower, perhaps by powers of ten. It's the forward rate alone, in the high-pressure limit, so a small molecule at a reactor's pressure can be far slower, and a surface far faster. The rates aren't checked against measurements, and an error of 10 kJ/mol changes one 8-fold at 300 °C. The methods share their entropies, whose error can be tenfold too, and isn't in the spread.", "200 °C": {"log10_of_the_rate_per_s": {"ωB97M-V": 6.6, "PBE0-D3(BJ)": 7.8, "r²SCAN-D4": 6.9, "ωB97M(2)": 5.8, "CCSD(T)": 4.9}, "spread_across_methods_in_powers_of_ten": 2.9, "in_ωB97M-V": {"set_by": "the products' parting", "ΔH_kJ_per_mol": 138, "log10_of_the_prefactor_of_exp(−ΔH/RT)_per_s": 21.9}}, "300 °C": {"log10_of_the_rate_per_s": {"ωB97M-V": 9.2, "PBE0-D3(BJ)": 10.2, "r²SCAN-D4": 9.4, "ωB97M(2)": 8.5, "CCSD(T)": 7.8}, "spread_across_methods_in_powers_of_ten": 2.4, "in_ωB97M-V": {"set_by": "the products' parting", "ΔH_kJ_per_mol": 138, "log10_of_the_prefactor_of_exp(−ΔH/RT)_per_s": 21.8}}, "400 °C": {"log10_of_the_rate_per_s": {"ωB97M-V": 11.0, "PBE0-D3(BJ)": 11.9, "r²SCAN-D4": 11.2, "ωB97M(2)": 10.5, "CCSD(T)": 9.8}, "spread_across_methods_in_powers_of_ten": 2.1, "in_ωB97M-V": {"set_by": "the products' parting", "ΔH_kJ_per_mol": 137, "log10_of_the_prefactor_of_exp(−ΔH/RT)_per_s": 21.7}}}, "species": [{"species": "[Nb(OH)5]2", "name": "pentahydroxoniobium dimer", "formula": "H10Nb2O10", "spin": "singlet", "starts_relaxed": {"by the learned potential": 80, "by DFT, until clearly higher": 3}, "in_PBE0-D3(BJ)": {"bonds_to_the_centre": [{"ligand": "OH", "count": 2, "distances_Å": {"Nb–O": 1.894}, "bond_order": 0.98, "relaxed_force_constant_N_per_m": 344, "ligand's_intrinsic_charge_e": -0.35}, {"ligand": "OH", "count": 4, "distances_Å": {"Nb–O": 1.876}, "bond_order": 1.08, "relaxed_force_constant_N_per_m": 344, "ligand's_intrinsic_charge_e": -0.34}, {"ligand": "OH", "count": 2, "binds": "bridging", "distances_Å": {"Nb–O": [2.095, 2.245]}, "sum_of_those_bonds'_orders": 0.86, "ligand's_intrinsic_charge_e": -0.44}, {"ligand": "OH", "count": 2, "distances_Å": {"Nb–O": 2.001}, "bond_order": 0.72, "relaxed_force_constant_N_per_m": 222, "ligand's_intrinsic_charge_e": -0.44}], "angles_degrees": {"O–Nb–O": [74, 76, 80, 83, 84, 92, 97, 98, 100, 102, 103, 156, 157, 175]}, "distance_between_the_centres_Å": 3.458, "bond_order_between_the_centres": 0.0, "centre's_charge_e": {"intrinsic": 1.89, "Bader": 2.94}, "dipole_moment_D": 0.01, "highest_filled_level_eV": -8.61, "orbital_gap_eV": 7.01, "zero_point_energy_kJ_per_mol": 365.3, "entropy_at_298_K_J_per_mol_K": 560, "strongest_harmonic_infrared_bands_[cm⁻¹,km/mol]": [[482, 565], [749, 910], [948, 434], [3468, 1410], [3935, 755]], "atoms_Å": "Nb 0.000 0.000 0.000; O -1.373 -0.522 1.197; H -2.008 -1.229 1.084; O -0.814 1.334 -1.038; H -0.890 1.240 -2.012; O 0.991 1.141 1.121; H 1.080 2.094 1.102; O 1.266 -0.158 -1.663; H 2.046 -0.650 -1.391; O 1.028 -1.686 0.326; H 0.802 -2.124 1.149; Nb 0.165 -1.443 -3.139; O 1.535 -0.923 -4.339; H 2.174 -0.218 -4.231; O 0.979 -2.777 -2.101; H 1.059 -2.684 -1.128; O -0.828 -2.584 -4.258; H -0.923 -3.535 -4.233; O -1.101 -1.286 -1.477; H -1.880 -0.793 -1.749; O -0.861 0.244 -3.467; H -0.633 0.683 -4.289"}}, {"species": "Nb(OH)5", "name": "pentahydroxoniobium", "formula": "H5NbO5", "spin": "singlet", "starts_relaxed": {"by the learned potential": 40, "by DFT, until clearly higher": 3}, "in_PBE0-D3(BJ)": {"bonds_to_the_centre": [{"ligand": "OH", "count": 1, "distances_Å": {"Nb–O": 1.885}, "bond_order": 1.0, "relaxed_force_constant_N_per_m": 358, "ligand's_intrinsic_charge_e": -0.34}, {"ligand": "OH", "count": 1, "distances_Å": {"Nb–O": 1.919}, "bond_order": 0.93, "relaxed_force_constant_N_per_m": 306, "ligand's_intrinsic_charge_e": -0.38}, {"ligand": "OH", "count": 2, "distances_Å": {"Nb–O": 1.898}, "bond_order": 0.95, "relaxed_force_constant_N_per_m": 301, "ligand's_intrinsic_charge_e": -0.37}, {"ligand": "OH", "count": 1, "distances_Å": {"Nb–O": 1.946}, "bond_order": 0.85, "relaxed_force_constant_N_per_m": 273, "ligand's_intrinsic_charge_e": -0.43}], "angles_degrees": {"O–Nb–O": [80, 88, 91, 93, 94, 95, 115, 121, 124, 168]}, "centre's_charge_e": {"intrinsic": 1.9, "Bader": 2.92}, "dipole_moment_D": 1.4, "highest_filled_level_eV": -8.68, "orbital_gap_eV": 7.06, "zero_point_energy_kJ_per_mol": 175.0, "entropy_at_298_K_J_per_mol_K": 400, "strongest_harmonic_infrared_bands_[cm⁻¹,km/mol]": [[619, 252], [688, 295], [710, 328], [3912, 317], [3983, 218]], "atoms_Å": "Nb 0.000 0.000 0.000; O 1.804 -0.006 -0.549; H 2.604 -0.423 -0.856; O -1.801 -0.399 0.527; H -2.121 -1.271 0.756; O 0.257 1.232 1.420; H -0.445 1.395 2.053; O 0.162 -1.916 0.299; H 1.032 -2.292 0.158; O -0.617 0.764 -1.630; H -1.559 0.777 -1.810"}}], "notes_on_the_results": {"remarks": ["The dimer is bridged by 2 OH."]}, "run_times": ["search over shapes, conformers and spins, with the learned potential OrbMol-v2, 2 runs (11 to 22 atoms): 106 to 597 s each on 4 vCPUs (AMD EPYC).", "PBE0-D3(BJ) relaxations and vibrations, in the DFT code (22 atoms): 1,039 s on 16 vCPUs (AMD EPYC).", "single points in four functionals, with PBE0's charges and bond orders, in the DFT code (22 atoms): 179 s on 16 vCPUs (AMD EPYC).", "PBE0-D3(BJ) relaxations and vibrations, in the DFT code (11 atoms): 567 s on 4 vCPUs (AMD EPYC).", "single points in four functionals, with PBE0's charges and bond orders, in the DFT code (11 atoms): 126 s on 4 vCPUs (AMD EPYC).", "PBE0 single points without and with spin–orbit coupling, in the DFT code (22 atoms): 49 s on 8 vCPUs (AMD EPYC).", "CCSD(T) in a triple-zeta basis, and MP2 in a quadruple-zeta one, in the DFT code (22 atoms): 60 s on one H200.", "PBE0 single points without and with spin–orbit coupling, in the DFT code (11 atoms): 13 s on 4 vCPUs (AMD EPYC).", "CCSD(T) in a triple-zeta basis, and MP2 in a quadruple-zeta one, in the DFT code (11 atoms): 74 s on 16 vCPUs (AMD EPYC)."]}